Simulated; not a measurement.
{"formula": "MgSnTeO6", "space_group": "P-31c", "property": "phonon spectrum", "method": {"name": "harmonic phonons by finite displacements in r²SCAN", "program": "The DFT code for the forces and phonopy 4.13 for the interpolation, with our own scripts for the force constants and sums", "known_error": "In our tests of r²SCAN on insulators without moments, the highest optical frequency at Γ, without any longitudinal shift, was typically 1.3% from the measured one (91 crystals) and the entropy at 298 K 1.2% (62), with nine in ten within about 6 and 4%, but one soft polar mode was 30% too low."}, "notes": ["The force constants are from frozen waves at 4 distinct wavevectors, on a superlattice that is at least 10 Å across.", "The LO–TO splitting is from Born charges and ε∞ found by perturbation theory with r²SCAN.", "The optical frequencies at Γ are without the shift of the longitudinal modes.", "The sums over the modes are given whether or not the crystal survives to each temperature, and leave out anharmonicity and thermal expansion.", "An instability between the calculated wavevectors could be missed, as could a weak one to a uniform strain.", "The Debye temperature is that of a Debye spectrum with the same mean frequency, and can lie far from the usual one, which rests on the sound waves.", "The dispersion's lines are in the reciprocal axes of the conventional cell, and run from Γ up to the wave that doubles the primitive cell. A point with * is interpolated, which is least sure for the lowest branches, and can make a real mode imaginary. At ζ = 0 the longitudinal modes have their shift for that direction.", "The values leave out spin–orbit coupling.", "The remaining notes are on the crystal's structure and ground state.", "The gap of an oxide of Zn, Cd, In or tetravalent Sn in r²SCAN is often half the real one."], "structure": {"cell": {"a": 5.089, "c": 8.858}, "sites": [["Mg", "2c", "1/3", "2/3", 0.25], ["Sn", "2b", 0, 0, 0], ["Te", "2d", "2/3", "1/3", 0.25], ["O", "12i", 0.0181, 0.3511, 0.63]], "relaxed_in": "r²SCAN", "starting_structure": "a calculated one from the Alexandria database"}, "values": {"has_imaginary_modes": false, "highest_frequency_cm-1": 782, "optical_frequencies_at_gamma_cm-1": [154, 154, 167, 167, 169, 181, 216, 219, 222, 234, 234, 240, 240, 296, 296, 342, 342, 354, 362, 362, 391, 401, 401, 407, 411, 411, 446, 451, 451, 454, 454, 479, 497, 515, 524, 524, 542, 546, 546, 577, 577, 631, 635, 635, 656, 656, 700, 700, 746, 749, 778], "highest_longitudinal_frequency_at_gamma_cm-1": 782, "frequencies_at_zone_boundary_cm-1": {"A": [85, 85, 85, 85, 118, 118, 198, 198, 217, 217, 217, 217, 255, 255, 263, 263, 263, 263, 356, 356, 356, 356, 366, 366, 406, 406, 406, 406, 433, 433, 454, 454, 454, 454, 503, 503, 534, 534, 534, 534, 536, 536, 597, 597, 597, 597, 686, 686, 686, 686, 747, 747, 777, 777], "M": [99, 125, 143, 149, 150, 164, 175, 178, 180, 190, 198, 204, 236, 248, 261, 275, 283, 288, 311, 343, 353, 360, 361, 368, 388, 397, 408, 412, 420, 427, 447, 467, 471, 474, 481, 501, 520, 523, 523, 530, 590, 603, 608, 610, 627, 628, 634, 654, 672, 681, 739, 753, 755, 766], "L": [126, 126, 137, 137, 148, 148, 175, 175, 188, 188, 212, 212, 223, 223, 263, 263, 302, 302, 336, 336, 351, 351, 362, 362, 393, 393, 406, 406, 421, 421, 460, 460, 470, 470, 493, 493, 522, 522, 530, 530, 590, 590, 598, 598, 637, 637, 660, 660, 665, 665, 747, 747, 760, 760]}, "dispersion_cm-1": {"(ζ, 0, 0)": {"ζ = 0": [0, 0, 0, 154, 154, 167, 169, 170, 181, 216, 219, 222, 234, 237, 240, 252, 296, 296, 342, 354, 362, 362, 364, 391, 401, 402, 407, 411, 411, 446, 451, 451, 454, 472, 479, 497, 515, 524, 542, 546, 546, 577, 577, 600, 631, 635, 656, 656, 661, 700, 746, 749, 778, 782], "ζ = 1/4*": [76, 84, 126, 130, 146, 157, 172, 173, 183, 209, 213, 218, 232, 242, 249, 254, 287, 293, 336, 350, 356, 364, 376, 382, 386, 398, 401, 408, 411, 437, 457, 470, 470, 478, 479, 486, 520, 521, 523, 537, 576, 589, 592, 602, 621, 638, 641, 668, 668, 685, 741, 751, 765, 776], "ζ = 1/2": [99, 125, 143, 149, 150, 164, 175, 178, 180, 190, 198, 204, 236, 248, 261, 275, 283, 288, 311, 343, 353, 360, 361, 368, 388, 397, 408, 412, 420, 427, 447, 467, 471, 474, 481, 501, 520, 523, 523, 530, 590, 603, 608, 610, 627, 628, 634, 654, 672, 681, 739, 753, 755, 766]}, "(ζ, ζ, 0)": {"ζ = 0": [0, 0, 0, 154, 154, 167, 169, 170, 181, 216, 219, 222, 234, 237, 240, 252, 296, 296, 342, 354, 362, 362, 364, 391, 401, 402, 407, 411, 411, 446, 451, 451, 454, 472, 479, 497, 515, 524, 542, 546, 546, 577, 577, 600, 631, 635, 656, 656, 661, 700, 746, 749, 778, 782], "ζ = 1/3*": [129, 129, 133, 150, 150, 150, 170, 170, 179, 191, 203, 203, 240, 256, 256, 262, 294, 294, 330, 330, 358, 358, 380, 380, 389, 393, 393, 402, 418, 420, 439, 439, 477, 492, 493, 493, 519, 519, 520, 522, 604, 604, 608, 608, 640, 640, 640, 647, 667, 667, 748, 748, 751, 768], "ζ = 1/2": [99, 125, 143, 149, 150, 164, 175, 178, 180, 190, 198, 204, 236, 248, 261, 275, 283, 288, 311, 343, 353, 360, 361, 368, 388, 397, 408, 412, 420, 427, 447, 467, 471, 474, 481, 501, 520, 523, 523, 530, 590, 603, 608, 610, 627, 628, 634, 654, 672, 681, 739, 753, 755, 766]}, "(0, 0, ζ)": {"ζ = 0": [0, 0, 0, 154, 154, 167, 167, 169, 206, 219, 222, 234, 234, 240, 240, 254, 296, 296, 342, 342, 358, 362, 362, 391, 401, 401, 407, 411, 411, 446, 451, 451, 454, 454, 497, 515, 522, 524, 524, 542, 546, 546, 577, 577, 635, 635, 656, 656, 700, 700, 746, 749, 776, 778], "ζ = 1/4*": [43, 43, 62, 124, 124, 159, 193, 193, 197, 204, 230, 230, 244, 246, 246, 255, 285, 285, 347, 347, 360, 361, 361, 379, 402, 402, 410, 410, 419, 443, 452, 452, 454, 454, 498, 509, 526, 526, 528, 541, 542, 542, 582, 582, 618, 618, 670, 670, 696, 696, 746, 748, 776, 778], "ζ = 1/2": [85, 85, 85, 85, 118, 118, 198, 198, 217, 217, 217, 217, 255, 255, 263, 263, 263, 263, 356, 356, 356, 356, 366, 366, 406, 406, 406, 406, 433, 433, 454, 454, 454, 454, 503, 503, 534, 534, 534, 534, 536, 536, 597, 597, 597, 597, 686, 686, 686, 686, 747, 747, 777, 777]}}, "density_of_states": {"bin_width_cm-1": 40, "percent_of_modes": [0, 1, 3, 6, 8, 6, 5, 3, 6, 9, 7, 7, 7, 5, 5, 6, 7, 1, 5, 3]}, "mean_frequency_cm-1": 413, "mean_frequency_by_element_cm-1": {"Mg": 361, "Sn": 200, "Te": 267, "O": 482}, "debye_temperature_of_the_mean_frequency_K": 793, "widest_gap_cm-1": 39, "branch_groups": [{"branches": 50, "range_cm-1": [0, 700], "kinetic_energy_percent": {"O": 64, "Mg": 12, "Sn": 12, "Te": 12}}, {"branches": 4, "range_cm-1": [739, 782], "kinetic_energy_percent": {"O": 94}}], "zero_point_energy_meV_per_atom": 76.9, "vibrational_free_energy_meV_per_atom": {"50 K": 77, "100 K": 76, "200 K": 70, "298 K": 58, "600 K": -15, "1000 K": -164}, "vibrational_entropy_J_per_K_mol_atoms": {"50 K": 0.5, "100 K": 2.8, "200 K": 9.1, "298 K": 15.3, "600 K": 29.7, "1000 K": 41.7}, "isochoric_heat_capacity_J_per_K_mol_atoms": {"50 K": 1.5, "100 K": 5.5, "200 K": 13.2, "298 K": 17.8, "600 K": 22.7, "1000 K": 24.1}, "isochoric_specific_heat_at_298_K_J_per_g_K": 0.436, "mean_on_site_force_constant_N_per_m": {"Mg": 210, "Sn": 348, "Te": 753, "O": 247}, "rms_displacement_along_one_axis_at_298_K_Å": {"Mg": 0.069, "Sn": 0.053, "Te": 0.048, "O": 0.069}, "rms_displacement_along_one_axis_at_0_K_Å": {"Mg": 0.048, "Sn": 0.029, "Te": 0.027, "O": 0.051}, "rms_displacement_by_axis_at_298_K_Å": {"Mg": {"c": 0.083, "perpendicular to c": 0.061}, "Sn": {"c": 0.052, "perpendicular to c": 0.053}, "Te": {"c": 0.051, "perpendicular to c": 0.047}, "O": {"c": 0.072, "perpendicular to c": 0.067}}}, "ground_state": {"method": "r²SCAN", "program": "dft", "energy_above_hull_meV_per_atom": 57, "magnetic_order": "none"}, "notes_on_the_results": {"notes": ["The zone's boundary is listed only where a wave doubles the cell. The softest mode there has 35% of its kinetic energy on Te, 33% on Sn and 26% on O, and moves the atoms mostly perpendicular to c.", "The remaining notes are on the crystal's structure and ground state.", "The crystal lies 57 meV per atom above another structure of this formula, one built by analogy with a form of MnSnTeO₆, in space group P321."]}, "run_times": {"this_property": ["r²SCAN single point (18 atoms, 144 k-points): 7 s on 4 vCPUs (AMD EPYC).", "r²SCAN single point, 47 runs: from 7 s (18 atoms, 144 k-points) to 21 s (36 atoms, 72 k-points) on 16 vCPUs (AMD EPYC), summing to 11 min.", "r²SCAN DFPT permittivity and Born charges with their ground state (18 atoms, 75 k-points, further k-points of its own for the field's response): 19 s on 16 vCPUs (AMD EPYC).", "phonopy, phonon spectrum and thermal properties from given force constants (18 atoms): 17 s on 4 vCPUs (Intel Xeon).", "phonopy, phonon density of states from given force constants (18 atoms): 11 s on 4 vCPUs (Intel Xeon).", "phonopy, phonon dispersion from given force constants (18 atoms): 2 s on 4 vCPUs (Intel Xeon).", "Together these used 2.9 vCPU-hours."]}}